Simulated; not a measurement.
{"formula": "CsGd(SO4)2", "space_group": "P-3", "property": "band gap", "method": {"name": "HSE06, without phonons or spin–orbit coupling", "program": "dft", "known_error": "In our tests on 19 crystals other than halides to which it gave over 6 eV, HSE06 missed the measured gap, mostly an edge of absorption, by 0.65 eV on average, and was usually too narrow."}, "notes": ["HSE06 with spin–orbit coupling isn't set up here for magnets.", "The remaining notes are on the crystal's structure and ground state.", "r²SCAN can choose the wrong magnetic order, or give one to a crystal that really has none."], "caution": "The crystal's structure or ground state is in some doubt; see the notes after the results.", "structure": {"cell": {"a": 5.361, "c": 8.753}, "sites": [["Cs", "1a", 0, 0, 0], ["Gd", "1b", 0, 0, 0.5], ["S", "2d", "1/3", "2/3", 0.2812], ["O", "2d", "1/3", "2/3", 0.1156], ["O", "6g", 0.1145, 0.3798, 0.3415]], "relaxed_in": "r²SCAN", "starting_structure": "a guess, made by putting other elements into another crystal's structure, and relaxing or resizing it with learned potentials"}, "values": {"band_gap_eV": 7.39, "gap_type": "direct", "valence_top_at": "Γ", "conduction_bottom_at": "Γ", "least_direct_gap_eV": 7.39, "band_gap_with_spin_orbit_eV": null}, "ground_state": {"method": "r²SCAN", "program": "dft", "energy_above_hull_meV_per_atom": 0, "band_gap_eV": 4.75, "magnetic_order": "ferromagnetic", "kind_of_order_is_decided_in_this_method": false}, "notes_on_the_results": {"notes": ["Both edges belong to the majority spin.", "The remaining notes are on the crystal's structure and ground state.", "The magnetic order is undecided, since the lowest states are too close to rank with confidence."]}, "run_times": {"this_property": ["HSE06 single point with band energies (12 atoms, 24 k-points, bands at 2 k-points, spin-polarised): 17 s on 16 vCPUs (AMD EPYC)."]}}